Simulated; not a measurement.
{"formula": "Ba2GdZrO6", "space_group": "C2/m", "property": "relaxed structure and formation energy", "method": {"name": "r²SCAN", "program": "dft", "known_error": "On oxides and halides in our tests, it missed measured formation enthalpies by 0.07 eV per atom and volumes by 1% on average. Its competing phases and elements may have used any of our builds. Put on one zero, their energies agreed within 0.13 meV per atom in nine of ten, but about one magnetic run in fifty ended in another state."}, "notes": ["A learned potential took the relaxation's first steps, and DFT finished it. No distortion of lower symmetry was looked for, except any that an order of spins or orbitals brings, so the crystal may be unstable against one.", "The hull is built from a list of measured and predicted phases of these elements, in the same method. Most of those were relaxed by a learned potential and then loosely by DFT, which in a few left the potential's cell as it was.", "In our tests the cohesive energies of 22 transition metals missed by 0.4 eV per atom on average, and a compound carries its elements' errors in proportion.", "The states at the Fermi level are averaged over about 0.1 eV.", "A label such as O1 counts that element's sites, in the structure's order.", "Our list of phases has no other structure of this formula, so none was compared.", "Without a U, r²SCAN can turn an insulating oxide or halide with moments into a metal.", "r²SCAN can choose the wrong magnetic order in a metal."], "values": {"formation_energy_eV_per_atom": -3.247, "energy_above_hull_meV_per_atom": 82, "cohesive_energy_eV_per_atom": 6.33, "band_gap_eV": 0.0, "states_at_fermi_level_per_eV_per_atom": 0.64, "unenhanced_sommerfeld_coefficient_mJ_per_K2_per_mol_of_atoms": 1.5, "density_g_per_cm3": 6.46, "volume_Å3_per_atom": 15.92, "magnetic_order": "ferromagnetic", "kind_of_order_is_decided_in_this_method": true, "net_moment_μB_per_formula_unit": 6.0, "dimensions_of_bonding": 3, "is_polar": false, "nearest_neighbours_Å": {"Zr–O": 2.1, "Gd–O": 2.25, "Ba–O": 2.71}, "neighbours": {"Ba": "11 O at 2.71 to 3.28 Å [1 more O at 3.42 Å]", "Gd": "6 O at 2.25 Å [GdO₆ octahedron]", "Zr": "6 O at 2.10 Å [ZrO₆ octahedron]", "O1": "1 Zr at 2.10 Å, 1 Gd at 2.25 Å and 3 Ba (1 at 2.71 and 2 at 3.06 Å)", "O2": "1 Zr at 2.10 Å, 1 Gd at 2.25 Å and 4 Ba (2 at 2.82 to 2.83 and 2 at 3.25 to 3.28 Å)"}, "shortest_distances_of_other_pairs_Å": {"Ba–Zr": 3.71, "Ba–Gd": 3.72}, "lowest_mixture_of_other_formulas": [{"formula": "BaZrO3", "space_group": "Pm-3m", "share_of_atoms": 0.5, "formation_energy_eV_per_atom": -3.596, "structure_is_from": "the Materials Project"}, {"formula": "BaGd2O4", "space_group": "Pnma", "share_of_atoms": 0.35, "formation_energy_eV_per_atom": -3.479, "structure_is_from": "the Materials Project"}, {"formula": "BaO2", "space_group": "I4/mmm", "share_of_atoms": 0.15, "formation_energy_eV_per_atom": -2.087, "structure_is_from": "the Materials Project"}], "energy_above_that_mixture_meV_per_atom": 82}, "structure": {"cell": {"a": 10.513, "b": 6.066, "c": 6.124, "beta": 125.38}, "sites": [["Ba", "4i", 0.2493, 0, 0.7449], ["Gd", "2a", 0, 0, 0], ["Zr", "2d", 0, 0.5, 0.5], ["O", "4i", 0.2594, 0, 0.197], ["O", "8j", 0.0337, 0.258, 0.2936]], "relaxed_in": "r²SCAN", "before_relaxation": {"source": "a calculated one from the Alexandria database", "space_group": "C2/m", "cell": {"a": 10.625, "b": 6.132, "c": 6.183, "beta": 125.38}, "sites": [["Ba", "4i", 0.2492, 0, 0.7439], ["Gd", "2a", 0, 0, 0], ["Zr", "2d", 0, 0.5, 0.5], ["O", "4i", 0.2587, 0, 0.1959], ["O", "8j", 0.0343, 0.2574, 0.2934]]}}, "notes_on_the_results": {"notes": ["Through its 11 O, Ba shares faces with 4 Ba, 3 Gd and 3 Zr, edges with 2 Ba, 1 Gd and 1 Zr, and corners with 10 Ba. Through its 6 O, Gd shares faces with 6 Ba, edges with 2 Ba, and corners with 6 Zr. Through its 6 O, Zr shares faces with 6 Ba, edges with 2 Ba, and corners with 6 Gd.", "The formation energy is relative to bcc Ba, ferromagnetic hcp Gd, ω-Zr (lower in r²SCAN than its usual form) and O₂ molecules."]}, "run_times": {"relaxation_and_ground_state": ["The learned potential PET-OMat, first guess at the structure, which DFT may not use (10 atoms): 7 s on 4 vCPUs (Intel Xeon).", "r²SCAN single point (10 atoms, 4×4×4 k-mesh, spin-polarised): 24 s on 4 vCPUs (Intel Xeon).", "r²SCAN single point, 13 runs (spin-polarised): from 7 s (10 atoms, 196 k-points, light settings) to 63 s (20 atoms, 256 k-points) on 16 vCPUs (Intel Xeon), summing to 5.7 min.", "r²SCAN relaxation, 3 runs (spin-polarised): from 18 s (10 atoms, 6×6×6 k-mesh, 5 steps) to 67 s (20 atoms, 256 k-points, 4 steps) on 16 vCPUs (Intel Xeon), summing to 2.2 min.", "r²SCAN single point with band energies, 2 runs (10 atoms, 8×8×8 k-mesh, spin-polarised): 36 s (bands at 48 k-points) and 37 s (bands at 400 k-points) on 16 vCPUs (Intel Xeon).", "Together these used 2.5 vCPU-hours."]}}